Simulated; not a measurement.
{"material": "ScP on AlGaN₂(0001)", "family": "contacts to nitride semiconductors", "design": {"semiconductor": "AlGaN2", "face": "(0001)", "contact": "ScP"}, "name": "ScP on AlGaN₂(0001)", "semiconductor": "AlGaN2", "semiconductor_face": "(0001)", "contact": "ScP", "contact_structure": "relaxed from COD 2310238", "contact_space_group": "Fm-3m", "spin": "none, so any magnetic order is left out", "terminating_element": null, "segregated_element": null, "method": "Periodic cells of alternating semiconductor and contact, each with two interfaces and its own orientation of the contact, which takes the strain. The learned potential PET-MAD chose each cell's endings and arrangement. Our DFT code then relaxed all but the semiconductor's middle in r²SCAN (PAW, 480 eV). A barrier joins r²SCAN's Fermi level to the bulk's HSE06 band edges through the electrostatic potential in that middle, with spin–orbit coupling in the valence edge. It is the named face's, and the interface energy is the mean of that face's and the opposite one's. The interface energy is against the bulk semiconductor and the strained contact, whose strain energy is the learned potential's, at the chemical potentials given, which are in the middle of any range that is left free, and against the pure element for any added atoms. That with no reservoir has each cell at the potentials that favour it least, of those that the two crystals allow with the difference between the two mixed elements held as given. A relaxation has settled once its forces are under 0.12 eV/Å and the next step promises under 0.03 eV, or once they are under 0.35 eV/Å and two steps have gained under 0.03 eV.", "check_against_measurements": {"summary": "This method failed its comparison with measurements on such contacts. Against published electron barriers of 13 contacts on GaN and AlN, it was 1.16 eV off (root mean square), though studies of n-type and p-type layers differ by more than that among themselves. Within one study, the difference between two contacts was 1.00 eV off, which is worse than the 0.42 eV of predicting none. AlGaN₂, BN, most compounds and interface energies are unchecked. That comparison came before the search was made to favour stoichiometric faces, and a rerun of most of its cases was still worse than predicting none. The calculated gaps of GaN and AlN are 3.15 and 5.61 eV, against a measured 3.43 (Liu et al., MRS Proceedings) and 6.02 (Physical Review B 82, 075208, 2010). So these values are this method's, and aren't known to be a real contact's.", "properties": {}}, "notes": ["across this face the ordered alloy is a stack of pure planes, and each face is tried with only three of its four endings, so which parent compound's layer the contact meets, and a surplus of up to a plane, needn't be a preference", "on this polar face the barrier is rough, as the potential's slope in the semiconductor's middle is followed in a straight line to the face", "every interface is clean and at 0 K; the search lets the outer 3 to 4 Å of each crystal mix, which for a reactive metal can take up most or all of the contact, as that may be only 11 Å thick", "the search is short and can miss the lowest arrangement, and the barriers have no image lowering or band bending", "the k-mesh is shifted to leave out the zone's centre, so states at a band's very edge aren't sampled; a negative barrier means that the Fermi level lies in the band, and its size is rough", "VASP supplied the band edges' small steps from the k-mesh to the true extrema, and the spin–orbit shift", "the two mixed elements' chemical potentials differ as the energies of formation of AlN and GaN do, or as nearly as the contact allows", "in choosing the cells, any more or less N than a stoichiometric face has was priced at whichever end of the semiconductor's range of chemical potentials favours it least", "AlGaN₂ is an ordered crystal, which stands for the alloy with equal parts", "the search could add or remove outer atoms, so the element that meets the contact needn't be the one that usually ends this face"], "caution": "Some of these results are doubtful; see the notes after them.", "electron_barrier_eV": 2.74, "hole_barrier_eV": 1.44, "hse06_band_gap_eV": 4.18, "interface_energy_J_per_m2": 0.53, "interface_energy_with_no_reservoir_J_per_m2": 2.4, "values_are": "means over the cells", "cells_without_a_result": 0, "barrier_standard_error_eV": 0.88, "barrier_standard_error_is": "from these cells' scatter", "chemical_potentials_against_the_elements_eV": {"Al": -2.6, "Ga": -0.65, "N": -0.65, "Sc": -1.71, "P": -1.71}, "cells": [{"contact_face": "(111)", "contact_strains_percent": [-3.4, -3.4], "area_angstrom2": 34.3, "formula": "Al16Ga16N36P12Sc16", "electron_barrier_eV": 3.62, "hole_barrier_eV": 0.57, "interface_energy_J_per_m2": 0.14, "rough_electron_barrier_at_the_opposite_face_eV": 0.28, "k_mesh": [6, 6, 1], "largest_force_eV_per_angstrom": 0.098, "relaxation_settled": true, "thickest_mixed_layer_angstrom": 1.0, "contact_atoms": 28, "contact_atoms_over_3.6_angstrom_from_the_semiconductors": 16, "structure_from_the_learned_potential": {"lattice_angstrom": [[6.291, 0.0, 0.0], [-3.145, 5.448, 0.0], [-1.891, -2.042, 36.291]], "species": ["Sc", "Sc", "Sc", "P", "P", "P", "Sc", "Sc", "Sc", "N", "N", "N", "N", "Ga", "Ga", "Sc", "Ga", "N", "N", "N", "N", "Al", "Al", "Al", "Al", "N", "N", "N", "N", "Ga", "Ga", "Ga", "Ga", "N", "N", "N", "N", "Al", "Al", "Al", "Al", "N", "N", "N", "N", "Ga", "Ga", "Ga", "Ga", "N", "N", "N", "N", "Al", "Al", "Al", "Al", "N", "N", "N", "N", "Ga", "Ga", "Ga", "Ga", "N", "N", "N", "N", "Al", "Al", "Al", "Al", "N", "N", "N", "N", "Ga", "Sc", "Sc", "Sc", "P", "P", "P", "Sc", "Sc", "Sc", "P", "P", "P", "Sc", "Sc", "Sc", "P", "P", "P"], "cartesian_positions_angstrom": [[1.381, 2.962, -15.616], [4.509, 1.136, -15.614], [-1.772, 4.757, -15.601], [0.303, 1.154, -13.994], [0.312, 4.794, -13.992], [3.494, 2.909, -13.926], [2.445, 4.759, -12.611], [-0.656, 2.989, -12.491], [2.288, 1.144, -12.381], [1.553, 2.618, -10.874], [3.036, 0.069, -10.683], [3.131, 5.395, -10.683], [-1.529, 2.712, -10.569], [0.022, 1.728, -9.91], [-1.609, 4.542, -9.899], [1.467, 4.472, -9.872], [3.172, 1.85, -9.872], [0.02, 1.805, -7.96], [-1.574, 4.544, -7.947], [3.14, 1.829, -7.942], [1.56, 4.535, -7.823], [-1.56, 2.727, -7.342], [3.144, 5.441, -7.3], [3.133, 0.005, -7.293], [1.57, 2.719, -7.281], [0.005, 0.004, -5.432], [-1.57, 2.723, -5.462], [3.134, 0.009, -5.428], [1.571, 2.715, -5.421], [1.57, 4.543, -4.756], [3.149, 1.82, -4.744], [-1.574, 4.539, -4.746], [-0.003, 1.815, -4.743], [1.573, 4.54, -2.798], [3.145, 1.816, -2.798], [-1.573, 4.54, -2.798], [0.0, 1.816, -2.798], [0.0, 0.0, -2.226], [-1.573, 2.724, -2.226], [3.145, 0.0, -2.226], [1.573, 2.724, -2.226], [0.0, 0.0, -0.334], [-1.573, 2.724, -0.334], [3.145, 0.0, -0.334], [1.573, 2.724, -0.334], [1.573, 4.54, 0.334], [3.145, 1.816, 0.334], [-1.573, 4.54, 0.334], [0.0, 1.816, 0.334], [1.573, 4.54, 2.3], [3.145, 1.816, 2.3], [-1.573, 4.54, 2.3], [0.0, 1.816, 2.3], [0.0, 0.0, 2.872], [-1.573, 2.724, 2.872], [3.145, 0.0, 2.872], [1.573, 2.724, 2.872], [-0.002, 0.0, 4.762], [-1.574, 2.725, 4.762], [3.145, 0.001, 4.762], [1.572, 2.726, 4.762], [1.572, 4.541, 5.441], [3.144, 1.817, 5.436], [-1.573, 4.542, 5.436], [-0.001, 1.817, 5.436], [3.143, 1.816, 7.386], [-1.573, 4.542, 7.386], [0.001, 1.815, 7.385], [1.572, 4.54, 7.398], [0.007, 0.004, 7.983], [1.572, 2.716, 7.984], [3.138, 0.006, 7.984], [4.718, 2.724, 7.989], [4.716, 2.725, 9.839], [3.138, 5.444, 9.861], [1.569, 2.732, 9.862], [3.15, -0.0, 9.862], [1.57, 4.541, 10.445], [-0.014, 1.824, 10.815], [-1.576, 4.526, 10.815], [3.156, 1.825, 10.817], [1.578, 4.542, 12.814], [1.575, 0.908, 12.85], [-1.569, 2.726, 12.908], [3.677, 0.904, 14.364], [0.536, 2.733, 14.364], [3.669, 4.545, 14.368], [-0.518, 0.913, 16.013], [2.626, 2.723, 16.013], [-0.522, 4.542, 16.013], [1.577, 4.543, 17.543], [1.578, 0.909, 17.547], [-1.568, 2.726, 17.545], [0.531, 2.727, 19.157], [-2.624, 4.539, 19.164], [3.676, 0.912, 19.161]]}, "structure_relaxed_in_r2scan": {"lattice_angstrom": [[6.291, 0.0, 0.0], [-3.145, 5.448, 0.0], [-1.914, -2.036, 36.315]], "species": ["Sc", "Sc", "Sc", "P", "P", "P", "Sc", "Sc", "Sc", "N", "N", "N", "N", "Ga", "Ga", "Sc", "Ga", "N", "N", "N", "N", "Al", "Al", "Al", "Al", "N", "N", "N", "N", "Ga", "Ga", "Ga", "Ga", "N", "N", "N", "N", "Al", "Al", "Al", "Al", "N", "N", "N", "N", "Ga", "Ga", "Ga", "Ga", "N", "N", "N", "N", "Al", "Al", "Al", "Al", "N", "N", "N", "N", "Ga", "Ga", "Ga", "Ga", "N", "N", "N", "N", "Al", "Al", "Al", "Al", "N", "N", "N", "N", "Ga", "Sc", "Sc", "Sc", "P", "P", "P", "Sc", "Sc", "Sc", "P", "P", "P", "Sc", "Sc", "Sc", "P", "P", "P"], "cartesian_positions_angstrom": [[1.4, 2.962, -15.62], [4.53, 1.129, -15.622], [-1.751, 4.757, -15.605], [0.322, 1.152, -14.006], [0.34, 4.792, -13.986], [3.517, 2.906, -13.947], [2.478, 4.749, -12.631], [-0.636, 2.983, -12.516], [2.313, 1.155, -12.435], [1.549, 2.619, -10.866], [3.025, 0.075, -10.667], [3.102, 5.385, -10.652], [-1.531, 2.715, -10.562], [0.014, 1.726, -9.922], [-1.621, 4.544, -9.906], [1.438, 4.463, -9.883], [3.162, 1.853, -9.884], [0.014, 1.805, -7.949], [-1.582, 4.546, -7.932], [3.133, 1.831, -7.933], [1.552, 4.534, -7.825], [-1.566, 2.729, -7.344], [3.137, 5.441, -7.306], [3.125, 0.008, -7.298], [1.564, 2.719, -7.283], [0.0, 0.002, -5.428], [-1.571, 2.722, -5.456], [3.132, 0.008, -5.425], [1.568, 2.715, -5.416], [1.567, 4.542, -4.754], [3.147, 1.819, -4.742], [-1.578, 4.538, -4.746], [-0.006, 1.813, -4.742], [1.573, 4.54, -2.798], [3.145, 1.816, -2.798], [-1.573, 4.54, -2.798], [0.0, 1.816, -2.798], [0.0, 0.0, -2.226], [-1.573, 2.724, -2.226], [3.145, 0.0, -2.226], [1.573, 2.724, -2.226], [0.0, 0.0, -0.334], [-1.573, 2.724, -0.334], [3.145, 0.0, -0.334], [1.573, 2.724, -0.334], [1.573, 4.54, 0.334], [3.145, 1.816, 0.334], [-1.573, 4.54, 0.334], [0.0, 1.816, 0.334], [1.573, 4.54, 2.3], [3.145, 1.816, 2.3], [-1.573, 4.54, 2.3], [0.0, 1.816, 2.3], [0.0, 0.0, 2.872], [-1.573, 2.724, 2.872], [3.145, 0.0, 2.872], [1.573, 2.724, 2.872], [-0.001, 0.0, 4.752], [-1.573, 2.725, 4.751], [3.147, 0.0, 4.752], [1.573, 2.726, 4.752], [1.573, 4.541, 5.436], [3.145, 1.817, 5.431], [-1.573, 4.542, 5.431], [0.0, 1.817, 5.431], [3.144, 1.817, 7.376], [-1.573, 4.544, 7.376], [0.002, 1.817, 7.376], [1.573, 4.542, 7.389], [0.006, 0.006, 7.971], [1.573, 2.72, 7.971], [3.14, 0.005, 7.971], [4.719, 2.726, 7.974], [4.719, 2.726, 9.828], [3.142, 5.447, 9.849], [1.572, 2.732, 9.849], [3.151, 0.0, 9.849], [1.574, 4.543, 10.434], [-0.008, 1.826, 10.781], [-1.574, 4.53, 10.781], [3.157, 1.823, 10.779], [1.574, 4.543, 12.833], [1.576, 0.912, 12.851], [-1.572, 2.73, 12.898], [3.668, 0.909, 14.416], [0.527, 2.724, 14.417], [3.67, 4.545, 14.417], [-0.523, 0.912, 16.02], [2.624, 2.726, 16.022], [-0.524, 4.542, 16.021], [1.575, 4.545, 17.581], [1.576, 0.91, 17.587], [-1.57, 2.728, 17.588], [0.532, 2.728, 19.171], [-2.626, 4.543, 19.178], [3.674, 0.914, 19.176]]}}, {"contact_face": "(100)", "contact_strains_percent": [2.4, -1.4], "area_angstrom2": 42.8, "formula": "Al20Ga24N46P15Sc19", "electron_barrier_eV": 1.86, "hole_barrier_eV": 2.32, "interface_energy_J_per_m2": 0.93, "rough_electron_barrier_at_the_opposite_face_eV": 0.36, "k_mesh": [6, 4, 1], "largest_force_eV_per_angstrom": 0.057, "relaxation_settled": true, "thickest_mixed_layer_angstrom": 0.7, "contact_atoms": 34, "contact_atoms_over_3.6_angstrom_from_the_semiconductors": 21, "structure_from_the_learned_potential": {"lattice_angstrom": [[0.0, 5.448, 0.0], [-7.864, -2.724, 0.0], [-3.349, 0.478, 38.653]], "species": ["Sc", "Sc", "Sc", "P", "P", "P", "N", "Sc", "Sc", "Sc", "N", "N", "N", "N", "N", "Ga", "Ga", "Ga", "Ga", "Ga", "N", "N", "N", "N", "N", "Al", "Al", "Al", "Al", "Al", "N", "N", "N", "N", "N", "Ga", "Ga", "Ga", "Ga", "Ga", "N", "N", "N", "N", "N", "Al", "Al", "Al", "Al", "Al", "N", "N", "N", "N", "N", "Ga", "Ga", "Ga", "Ga", "Ga", "N", "N", "N", "N", "N", "Al", "Al", "Al", "Al", "Al", "N", "N", "N", "N", "N", "Ga", "Ga", "Ga", "Ga", "Ga", "Al", "N", "N", "N", "N", "Al", "Al", "Al", "N", "Al", "N", "N", "Ga", "Ga", "N", "N", "Ga", "Ga", "Sc", "N", "P", "Sc", "P", "P", "Sc", "Sc", "P", "Sc", "Sc", "Sc", "P", "P", "Sc", "P", "Sc", "P", "Sc", "P", "Sc", "P", "Sc", "P", "Sc", "P"], "cartesian_positions_angstrom": [[-2.621, 4.221, -14.884], [-5.241, 1.492, -14.871], [-7.863, -1.1, -14.815], [-5.183, -1.235, -14.562], [-7.865, 1.626, -14.527], [-2.677, 1.493, -14.563], [-7.863, -1.027, -12.807], [-6.108, -1.707, -12.11], [-1.754, 1.016, -12.109], [-7.865, 0.784, -12.016], [-1.557, 2.694, -10.641], [-0.002, 5.365, -10.645], [-6.309, -0.031, -10.64], [-4.782, 2.802, -10.597], [-3.083, 0.079, -10.595], [-3.236, 1.89, -9.872], [-4.627, -0.835, -9.873], [-6.239, 1.794, -9.824], [-1.626, 4.518, -9.823], [-7.864, -0.992, -9.784], [-3.152, 1.837, -7.933], [-4.711, -0.887, -7.934], [-6.291, 1.804, -7.912], [-1.572, 4.528, -7.911], [0.0, 1.794, -7.895], [-3.146, 0.017, -7.31], [-4.718, 2.741, -7.311], [-6.281, -0.006, -7.299], [-1.582, 2.718, -7.299], [0.0, 5.425, -7.29], [-6.292, -0.001, -5.438], [-3.145, 0.005, -5.444], [-4.721, 2.729, -5.444], [-0.001, -0.004, -5.432], [-1.574, 2.723, -5.438], [-7.864, -0.909, -4.746], [-4.716, -0.905, -4.747], [-6.289, 1.816, -4.746], [-1.576, 4.54, -4.746], [-3.149, 1.819, -4.747], [-7.864, -0.908, -2.798], [-4.718, -0.908, -2.798], [-6.291, 1.816, -2.798], [-1.573, 4.54, -2.798], [-3.145, 1.816, -2.798], [-6.291, 0.0, -2.226], [-3.145, 0.0, -2.226], [-4.718, 2.724, -2.226], [0.0, 0.0, -2.226], [-1.573, 2.724, -2.226], [-6.291, 0.0, -0.334], [-3.145, 0.0, -0.334], [-4.718, 2.724, -0.334], [0.0, 0.0, -0.334], [-1.573, 2.724, -0.334], [-7.864, -0.908, 0.334], [-4.718, -0.908, 0.334], [-6.291, 1.816, 0.334], [-1.573, 4.54, 0.334], [-3.145, 1.816, 0.334], [-7.864, -0.908, 2.3], [-4.718, -0.908, 2.3], [-6.291, 1.816, 2.3], [-1.573, 4.54, 2.3], [-3.145, 1.816, 2.3], [-6.291, 0.0, 2.872], [-3.145, 0.0, 2.872], [-4.718, 2.724, 2.872], [0.0, 0.0, 2.872], [-1.573, 2.724, 2.872], [-6.3, 0.004, 4.844], [-3.124, 0.001, 4.774], [-4.717, 2.716, 4.77], [-0.01, -0.002, 4.773], [-1.58, 2.731, 4.773], [-7.912, -0.929, 5.403], [-4.678, -0.921, 5.37], [-6.299, 1.864, 5.406], [-1.564, 4.532, 5.45], [-3.14, 1.816, 5.424], [-6.292, -0.009, 7.523], [-1.558, 4.536, 7.426], [-6.305, 1.828, 7.45], [-3.135, 1.828, 7.379], [-4.711, -0.914, 7.366], [-3.144, 0.017, 7.925], [-4.694, 2.727, 7.971], [-1.574, 2.722, 8.008], [-7.871, -0.931, 7.434], [-0.02, 5.446, 8.074], [-3.179, 0.032, 9.778], [-4.671, 2.75, 9.817], [-4.558, -0.974, 10.594], [-3.16, 1.801, 10.676], [-1.553, 2.732, 9.903], [-0.086, 5.459, 10.006], [-8.01, -0.946, 10.797], [-1.7, 4.539, 10.52], [-6.217, 1.843, 10.814], [-6.243, -0.215, 10.958], [-3.288, -0.804, 12.867], [-6.023, -0.604, 13.199], [-6.017, 2.11, 13.352], [-0.761, 1.989, 13.193], [-3.381, 1.972, 13.43], [-0.752, 4.741, 13.514], [-5.959, -0.698, 15.915], [-3.372, -0.736, 15.968], [-0.712, 1.997, 15.957], [-5.972, 2.02, 16.002], [-3.347, 1.989, 15.986], [-0.754, 4.721, 16.01], [-3.348, 2.006, 18.612], [-0.723, 2.001, 18.62], [-0.731, 4.726, 18.633], [-5.975, 2.009, 18.641], [-5.972, -0.714, 18.583], [-3.353, -0.718, 18.611], [-3.351, -0.7, 21.257], [-0.732, 4.718, 21.273], [-0.74, 1.991, 21.264], [-5.97, -0.728, 21.255], [-5.956, 1.994, 21.271], [-3.348, 2.019, 21.229]]}, "structure_relaxed_in_r2scan": {"lattice_angstrom": [[0.0, 5.448, 0.0], [-7.864, -2.724, 0.0], [-3.309, 0.277, 38.6]], "species": ["Sc", "Sc", "Sc", "P", "P", "P", "N", "Sc", "Sc", "Sc", "N", "N", "N", "N", "N", "Ga", "Ga", "Ga", "Ga", "Ga", "N", "N", "N", "N", "N", "Al", "Al", "Al", "Al", "Al", "N", "N", "N", "N", "N", "Ga", "Ga", "Ga", "Ga", "Ga", "N", "N", "N", "N", "N", "Al", "Al", "Al", "Al", "Al", "N", "N", "N", "N", "N", "Ga", "Ga", "Ga", "Ga", "Ga", "N", "N", "N", "N", "N", "Al", "Al", "Al", "Al", "Al", "N", "N", "N", "N", "N", "Ga", "Ga", "Ga", "Ga", "Ga", "Al", "N", "N", "N", "N", "Al", "Al", "Al", "N", "Al", "N", "N", "Ga", "Ga", "N", "N", "Ga", "Ga", "Sc", "N", "P", "Sc", "P", "P", "Sc", "Sc", "P", "Sc", "Sc", "Sc", "P", "P", "Sc", "P", "Sc", "P", "Sc", "P", "Sc", "P", "Sc", "P", "Sc", "P"], "cartesian_positions_angstrom": [[-2.613, 4.261, -14.852], [-5.247, 1.53, -14.854], [-7.861, -1.07, -14.844], [-5.196, -1.193, -14.571], [-7.862, 1.648, -14.539], [-2.665, 1.535, -14.562], [-7.859, -1.042, -12.784], [-6.094, -1.758, -12.197], [-1.758, 0.972, -12.187], [-7.855, 0.782, -12.052], [-1.548, 2.688, -10.593], [-0.001, 5.356, -10.591], [-6.313, -0.035, -10.589], [-4.784, 2.801, -10.539], [-3.077, 0.075, -10.541], [-3.22, 1.889, -9.886], [-4.643, -0.834, -9.885], [-6.244, 1.784, -9.827], [-1.618, 4.507, -9.827], [-7.862, -0.997, -9.812], [-3.151, 1.838, -7.907], [-4.712, -0.885, -7.907], [-6.292, 1.804, -7.882], [-1.571, 4.528, -7.882], [-0.0, 1.795, -7.883], [-3.146, 0.018, -7.324], [-4.717, 2.742, -7.324], [-6.283, -0.008, -7.308], [-1.58, 2.716, -7.308], [0.0, 5.427, -7.299], [-6.292, -0.003, -5.424], [-3.144, 0.005, -5.432], [-4.719, 2.729, -5.432], [0.0, -0.004, -5.419], [-1.571, 2.721, -5.424], [-7.863, -0.91, -4.75], [-4.715, -0.906, -4.755], [-6.288, 1.815, -4.754], [-1.576, 4.539, -4.754], [-3.148, 1.818, -4.755], [-7.864, -0.908, -2.798], [-4.718, -0.908, -2.798], [-6.291, 1.816, -2.798], [-1.573, 4.54, -2.798], [-3.145, 1.816, -2.798], [-6.291, 0.0, -2.226], [-3.145, 0.0, -2.226], [-4.718, 2.724, -2.226], [0.0, 0.0, -2.226], [-1.573, 2.724, -2.226], [-6.291, 0.0, -0.334], [-3.145, 0.0, -0.334], [-4.718, 2.724, -0.334], [0.0, 0.0, -0.334], [-1.573, 2.724, -0.334], [-7.864, -0.908, 0.334], [-4.718, -0.908, 0.334], [-6.291, 1.816, 0.334], [-1.573, 4.54, 0.334], [-3.145, 1.816, 0.334], [-7.864, -0.908, 2.3], [-4.718, -0.908, 2.3], [-6.291, 1.816, 2.3], [-1.573, 4.54, 2.3], [-3.145, 1.816, 2.3], [-6.291, 0.0, 2.872], [-3.145, 0.0, 2.872], [-4.718, 2.724, 2.872], [0.0, 0.0, 2.872], [-1.573, 2.724, 2.872], [-6.3, 0.007, 4.76], [-3.145, -0.002, 4.756], [-4.731, 2.724, 4.76], [0.006, 0.004, 4.764], [-1.563, 2.726, 4.756], [-7.861, -0.909, 5.448], [-4.729, -0.901, 5.417], [-6.298, 1.812, 5.456], [-1.566, 4.542, 5.426], [-3.144, 1.824, 5.404], [-6.29, -0.021, 8.018], [-1.569, 4.545, 7.379], [-6.301, 1.804, 7.434], [-3.143, 1.835, 7.339], [-4.729, -0.893, 7.361], [-3.152, 0.026, 7.904], [-4.704, 2.739, 7.94], [-1.584, 2.727, 7.961], [-7.863, -0.912, 7.414], [-0.012, 5.449, 8.013], [-3.154, 0.054, 9.756], [-4.651, 2.775, 9.786], [-4.607, -0.911, 10.504], [-3.142, 1.819, 10.665], [-1.584, 2.744, 9.841], [-0.059, 5.461, 9.937], [-7.946, -0.894, 10.609], [-1.674, 4.546, 10.464], [-6.193, 1.845, 10.7], [-6.288, -0.08, 9.949], [-3.32, -0.94, 12.892], [-5.934, -0.868, 13.44], [-5.969, 1.854, 13.285], [-0.644, 1.85, 13.04], [-3.319, 1.799, 13.386], [-0.701, 4.575, 13.441], [-5.922, -0.883, 15.948], [-3.308, -0.897, 15.958], [-0.684, 1.832, 15.963], [-5.926, 1.842, 15.989], [-3.296, 1.827, 15.932], [-0.701, 4.558, 15.942], [-3.304, 1.837, 18.575], [-0.682, 1.832, 18.577], [-0.69, 4.558, 18.591], [-5.931, 1.838, 18.598], [-5.924, -0.886, 18.592], [-3.308, -0.886, 18.579], [-3.307, -0.868, 21.217], [-0.687, 4.553, 21.234], [-0.693, 1.826, 21.198], [-5.928, -0.891, 21.238], [-5.922, 1.833, 21.21], [-3.306, 1.852, 21.19]]}}], "notes_on_the_results": {"notes": ["in cell 1 the two interfaces together hold much more N than the semiconductor's formula gives, as the search could add and remove atoms; a real contact with less N to draw on could have another barrier", "at hole barriers under 0.60 eV the Fermi level is inside r²SCAN's own valence band, whose holes may hold the barrier up", "the search could add or remove atoms at the chemical potentials given, as if from a reservoir, and the interface energy includes what that gained; had the two crystals been their only source, with pure elements left over or the alloy's proportions shifted, the same cells would give 2.40 J/m², or less if those elements reacted in turn"]}, "run_times": ["structure search with the learned potential PET-MAD, 2 runs (96 to 124 atoms): 452 to 559 s each on 16 vCPUs (Intel Xeon).", "r²SCAN relaxation in our DFT code, 2 runs (96 to 124 atoms): 304 to 573 s each on 16 vCPUs (Intel Xeon).", "r²SCAN single point in our DFT code (96 atoms): 298 s on 16 vCPUs (Intel Xeon).", "r²SCAN single point in our DFT code (124 atoms): 270 s on 16 vCPUs (Intel Xeon)."]}